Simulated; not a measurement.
{"formula": "BaVO3", "space_group": "P1", "property": "surface energy and band edges", "of": {"face": "(0 0 1)", "terminations": ["0.5 O (out of 2 O), with V at 1.22 Å beneath it as cut", "1.5 O (out of 2 O), with BaO at 0.11 Å, V at 0.94 Å, O at 2.30 Å, BaO2 at 2.41 Å, V at 3.54 Å, BaO2 at 4.66 Å, O at 4.76 Å, V at 6.13 Å, BaO at 6.96 Å, 2 O at 7.08 Å and V at 8.24 Å beneath it as cut"]}, "method": {"name": "r²SCAN+U (U = 1 eV on V) on a slab", "program": "dft"}, "notes": ["The cut shares one plane's atoms unevenly between the two sides, and a face that ends in a whole plane can have very different values.", "The cut breaks 25.0 Ba–O (2.79 to 2.93 Å) and 10.7 V–O (1.91 to 2.19 Å) bonds per nm², for the two new faces together.", "The slab's two sides differ, so its energy and stress are their means, and any pair of numbers is in the order of the terminations.", "In the slab, the orbitals that have a U started from the crystal's own filling. The free atoms were slightly shaken. The outer ions' other fillings weren't searched, and one may lie lower.", "The slab is bare and stoichiometric. A learned potential (PET-OMat) chose its cut and starting positions, from which r²SCAN+U relaxed it, with its middle held.", "The remaining notes are on the crystal's structure and ground state.", "In our tests on oxides, the gap in r²SCAN with a U missed measured ones by 0.5 eV on average, and was about as often too wide as too narrow.", "r²SCAN+U can choose the wrong magnetic order, or give one to a crystal that really has none.", "With a U, an order of the d orbitals can distort a crystal far more than it really does."], "caution": "Some of these results are doubtful; see the notes after them.", "values": {"mean_surface_energy_J_per_m2": null, "ionisation_energy_eV": null, "electron_affinity_eV": null}, "structure": {"cell": {"a": 5.679, "b": 5.693, "c": 11.625, "alpha": 89.04, "beta": 89.88, "gamma": 60.17}, "sites": [["Ba", "1a", 0, 0, 0], ["Ba", "1a", 0.017, 0.9944, 0.3892], ["Ba", "1a", 0.3292, 0.3336, 0.7924], ["Ba", "1a", 0.6634, 0.6662, 0.5864], ["Ba", "1a", 0.6816, 0.6683, 0.1974], ["V", "1a", 0.0009, 0.9956, 0.7034], ["V", "1a", 0.3218, 0.3363, 0.5157], ["V", "1a", 0.3272, 0.332, 0.0689], ["V", "1a", 0.3725, 0.3291, 0.292], ["V", "1a", 0.6631, 0.6657, 0.8875], ["O", "1a", 0.0514, 0.4766, 0.3988], ["O", "1a", 0.1542, 0.1665, 0.5981], ["O", "1a", 0.1637, 0.6668, 0.596], ["O", "1a", 0.1881, 0.6303, 0.1944], ["O", "1a", 0.1985, 0.186, 0.1873], ["O", "1a", 0.3272, 0.8357, 0.7931], ["O", "1a", 0.4858, 0.0326, 0.39], ["O", "1a", 0.4935, 0.4914, 0.9963], ["O", "1a", 0.4949, 0.4861, 0.3892], ["O", "1a", 0.4972, 0.9987, 0.9884], ["O", "1a", 0.6475, 0.1753, 0.5876], ["O", "1a", 0.6521, 0.1781, 0.1955], ["O", "1a", 0.8286, 0.334, 0.792], ["O", "1a", 0.8334, 0.8476, 0.7839], ["O", "1a", 0.9962, 0.5007, 0.9869]], "relaxed_in": "r²SCAN+U (U = 1 eV on V)", "starting_structure": "a calculated one from the Materials Project", "slab": {"atoms": 50, "thickness_A": 11.6, "surface_cell": {"a": 5.68, "b": 9.88, "gamma": 90.1}}}, "ground_state": {"method": "r²SCAN+U", "program": "dft", "energy_above_hull_meV_per_atom": 63, "magnetic_order": "antiferromagnetic"}, "notes_on_the_results": {"notes": ["The slab, or the cell that it's set against, may not have kept the crystal's state of spins and orbitals. So its figures are unreliable, and none is given as a value.", "The remaining notes are on the crystal's structure and ground state.", "The crystal's relaxation began in space group P-3m1 with 25 atoms in the primitive cell, and didn't keep that symmetry.", "The lowest calculated mixture of competing phases rests on the fitted energy of V, with which that metal's compounds are usually off by 0.1 eV for each of its atoms, and seldom by over 0.3. Alloys and other metal-rich compounds of V are left out in r²SCAN+U, and one of them might lower the mixture."], "on_the_method": {"known_error": "None applies, since it gives no value."}}, "run_times": {"this_property": ["The learned potential PET-OMat, first guess at the structure, which DFT may not use (50 atoms): 12 s on 4 vCPUs (Intel Xeon).", "The learned potential PET-OMat, screening and relaxations of candidate slabs, 7 runs: from 8 s (at most 96 atoms) to 34 min (at most 200 atoms, 14 faces) on 16 vCPUs (AMD EPYC), summing to 51 min.", "r²SCAN+U single point, unfinished (250 atoms, 9 k-points, spin-polarised, cell with vacuum): 37 min on 32 vCPUs (AMD EPYC).", "r²SCAN+U single point, out of memory (250 atoms, 10 k-points, spin-polarised, cell with vacuum): 19 s on 32 vCPUs (AMD EPYC).", "r²SCAN+U single point, 4 runs (spin-polarised): from 5.2 min (50 atoms, 360 k-points) to 22 min (250 atoms, 9 k-points, cell with vacuum) on 32 vCPUs (AMD EPYC), summing to 54 min.", "r²SCAN+U single point, 4 runs (spin-polarised): from 75 s (50 atoms, 63 k-points) to 8.6 min (100 atoms, 15 k-points, cell with vacuum) on 16 vCPUs (AMD EPYC), summing to 13 min.", "r²SCAN+U relaxation in a fixed cell, 2 runs (50 atoms, spin-polarised): 3.8 min (45 k-points, 7 steps) and 4.2 min (12 k-points, cell with vacuum, 10 steps) on 16 vCPUs (AMD EPYC).", "r²SCAN+U single point with band energies, 2 runs (50 atoms, bands at 1 k-point, spin-polarised): 26 s (16 k-points) and 67 s (45 k-points) on 16 vCPUs (AMD EPYC).", "HSE06 single point with band energies (50 atoms, 16 k-points, bands at 3 k-points, spin-polarised): 2.9 min on 32 vCPUs (AMD EPYC).", "Together these used 70 vCPU-hours.", "These runs were for 5 cuts of its faces together."]}}